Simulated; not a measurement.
{"formula": "Fe", "space_group": "R-3m", "property": "relaxed structure and formation energy", "method": {"name": "r²SCAN", "program": "dft", "known_error": "On elements in our tests, it missed measured volumes by 1.5% on average. Its competing phases and elements may have used any of our builds. Put on one zero, their energies agreed within 0.13 meV per atom in nine of ten, but about one magnetic run in fifty ended in another state."}, "notes": ["A learned potential took the relaxation's first steps, and DFT finished it. No distortion of lower symmetry was looked for, except any that an order of spins or orbitals brings, so the crystal may be unstable against one.", "The hull is built from a list of measured and predicted phases of these elements, in the same method. Most of those were relaxed by a learned potential and then loosely by DFT, which in a few left the potential's cell as it was.", "In our tests the cohesive energies of 22 transition metals missed by 0.4 eV per atom on average, and a compound carries its elements' errors in proportion.", "The states at the Fermi level are averaged over about 0.1 eV.", "A label such as Fe1 counts that element's sites, in the structure's order.", "r²SCAN can give a metal moments that are too large, or that the real one lacks, and can choose the wrong order."], "values": {"formation_energy_eV_per_atom": 0.145, "energy_above_hull_meV_per_atom": 145, "cohesive_energy_eV_per_atom": 4.52, "band_gap_eV": 0.0, "states_at_fermi_level_per_eV_per_atom": 0.92, "unenhanced_sommerfeld_coefficient_mJ_per_K2_per_mol_of_atoms": 2.16, "density_g_per_cm3": 7.63, "volume_Å3_per_atom": 12.16, "magnetic_order": "ferromagnetic", "kind_of_order_is_decided_in_this_method": true, "net_moment_μB_per_formula_unit": 2.79, "dimensions_of_bonding": 3, "is_polar": false, "nearest_neighbours_Å": {"Fe–Fe": 2.54}, "neighbours": {"Fe1": "12 Fe (6 at 2.54 and 6 at 2.62 Å) [cuboctahedron]", "Fe2": "12 Fe (6 at 2.54 and 6 at 2.62 Å) [anticuboctahedron]"}}, "measured": ["Measured on Fe (Im-3m): Sommerfeld coefficient 4.77 mJ/(K²·mol of atoms).", "Measured on Fe (α, Im-3m): Sommerfeld coefficient 5.02 mJ/(K²·mol of atoms) (low temperature).", "Measured on Fe (bcc, Im-3m): Sommerfeld coefficient 5 mJ/(K²·mol of atoms).", "Measured on Fe (Im-3m): band gap 0 eV (a metal, no gap).", "Measured on Fe (Im-3m): cohesive energy 4.31 eV per atom (sublimation energy).", "Measured on Fe (bcc, Im-3m): cohesive energy 99.5 kcal/mol (heat of sublimation).", "Measured on Fe (Im-3m): cohesive energy 99.3 kcal/mol (298 K).", "Measured on Fe (Im-3m): density 7897 kg/m³, or 7.897 g/cm³ (293 K, pure).", "Measured on Fe (bc cubic, Im-3m): density 7.86 g/cm³ (293 K).", "Measured on Fe (cubic): density 7.9 g/cm³.", "Measured on Fe (bcc, Im-3m): saturation moment per atom 2.2 μB.", "Measured on Fe (Im-3m): saturation moment per atom 2.22 μB (magnetization).", "Measured on Fe (phase not stated): saturation moment per atom 2.2 μB (300 K, bulk value).", "Measured on Fe (Im-3m): volume 11.78 Å³/atom (diffraction).", "Measured on Fe (Im-3m): volume 11.78 Å³/atom (298 K, diffraction)."], "structure": {"cell": {"a": 2.544, "c": 19.52}, "sites": [["Fe", "3a", 0, 0, 0], ["Fe", "6c", 0, 0, 0.2222]], "relaxed_in": "r²SCAN", "before_relaxation": {"source": "a calculated one from the Alexandria database", "space_group": "R-3m", "cell": {"a": 2.462, "c": 17.855}, "sites": [["Fe", "3a", 0, 0, 0], ["Fe", "6c", 0, 0, 0.2207]]}}, "notes_on_the_results": {"notes": ["The formation energy is relative to ferromagnetic bcc Fe.", "Another structure of this formula, a measured one (COD 9006587) in space group Im-3m, lies 145 meV per atom below the crystal. That structure has a formation energy of 0.000 eV per atom and 11.8 Å³ per atom, and is listed with 1 atom in its primitive cell. On its own mesh of k-points, that structure's gap is zero in r²SCAN."]}, "run_times": {"relaxation_and_ground_state": ["The learned potential PET-OMat, first guess at the structure, which DFT may not use (3 atoms): 12 s on 4 vCPUs (AMD EPYC).", "r²SCAN single point, 16 runs: from 5 s (3 atoms, 1,024 k-points, light settings) to 14 s (6 atoms, 512 k-points, spin-polarised, light settings) on 4 vCPUs (AMD EPYC), summing to 2.1 min.", "r²SCAN relaxation, 2 runs (3 atoms, spin-polarised): 12 s (1,058 k-points, 5 steps) and 18 s (1,350 k-points, 7 steps) on 4 vCPUs (AMD EPYC).", "r²SCAN relaxation, 2 runs (spin-polarised): 9 s (6 atoms, 529 k-points, 7 steps) and 15 s (3 atoms, 6,272 k-points, 6 steps) on 16 vCPUs (AMD EPYC).", "r²SCAN single point with band energies (3 atoms, 6,272 k-points, bands at 595 k-points, spin-polarised): 13 s on 16 vCPUs (AMD EPYC).", "Together these used 21 vCPU-minutes."]}}